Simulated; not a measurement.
{"property": "capture of carriers at a defect's level", "host": "wurtzite AlN", "formula": "AlN", "space_group": "P6_3mc", "defect": "a vacancy of N", "symbol": "v_N", "level": "(-1/-2)", "series": ["Capture at the levels of v_N in wurtzite AlN", "Capture at the (-1/-2) level of v_N in wurtzite AlN, alone and with a neighbouring defect", "Capture at the (-1/-2) level of defects on a site of N in wurtzite AlN", "Capture at the (-1/-2) level of a vacancy on an anion's site, in several hosts"], "method": "Every value is calculated by DFT, and not measured, in our plane-wave PAW DFT code. Each is under its method's name: the screened hybrid HSE06; DD-r²SCAN, which is r²SCAN with a share of 1/ε∞ = 0.236 of unscreened exact exchange; the middle-range hybrid HISS; or plain r²SCAN, whose gap is too narrow. The cell has 160 sites, on r²SCAN's lattice, with one mean-value k-point and smooth cutoffs centred on 480 eV (HSE06 and HISS) and 510 eV (DD-r²SCAN and r²SCAN). Each charge's start came from a search of many sites, shapes and spins in r²SCAN and HSE06, on an earlier build. HSE06 relaxed those starts. To find two states that a downhill path joins, one charge's structure is then given the other charge and relaxed. Each method relaxed both states at those spins, and followed each along the line through the minima, with closed shells kept unpolarised. Lower electronic states were searched for at both minima's structures, and not at the other points. The points take a looser SCF tolerance than the default, which moved a test's energy by under 0.2 meV. Where the carrier leaves its orbital on the defect, the difference of the two curves is extended as a straight line. Levels have Kumagai and Oba's correction (Phys. Rev. B 89, 195205), and count from that method's own band edges. The ions beyond the cell are added, as a second vibration that a point charge displaces, to the relaxation energies, Huang–Rhys factors, light, barriers and cross-sections. Cross-sections follow Alkauskas, Yan and Van de Walle (Phys. Rev. B 90, 075202), on each method's anharmonic curves. All take HSE06's electron–phonon coupling with the bands within 26 meV of the edge, uncorrected for the cell's charge, and a point charge's Sommerfeld factor at HSE06's harmonic mean mass. That analysis is by our own code. There is no spin–orbit coupling, dispersion term, vibrational entropy or narrowing of the gap by vibrations.", "lab_check": {"result": "This kind missed most of the marks that were set before it was compared with measurements. Only its levels passed. The figures are HSE06's, mostly for Si, Ge and GaN, and no gate oxide or silicon nitride was checked.", "levels": "Passed in HSE06 and DD-r²SCAN, and missed in the other two. 55 of 57 were found, and missed by 0.13 eV on average (10% of the gap), and by up to 0.67. DD-r²SCAN's missed by 0.13, HISS's by 0.18 and r²SCAN's by 0.28. Differences within a host missed by 0.14 eV, which is 90% of their mean size, though those over 0.2 eV had the right sign in 93% of pairs. The only three in oxides (Ga₂O₃ and ZnO) were all about 0.4 eV too shallow (34 to 71% of their depth). HSE06's gaps of GaN and AlN are 8% too narrow, and the other hybrids' 5 to 16% too wide. Oxides' gaps may be further off.", "relaxation_energies": "Missed. 20 were too large by 0.17 eV on average (53% of the measured mean), as an offset and not a factor, and the other hybrids' were larger still. In GaN about 0.07 eV of that comes from how the measured ones are defined. Changes within a host were good to 28%, and those over 0.1 eV had the right sign in 96% of pairs. Ten phonon energies were 37% too low, largely as they leave out the ions beyond the cell.", "light": "Missed. All 16 energies were too low, by 0.45 eV on average (17%; DD-r²SCAN's missed by 12% and HISS's by 11%) and by up to 1.3 in ZnO, though changes over 0.2 eV within a host all had the right sign. Ten widths in GaN were within 11% on average, but their order was unreliable.", "cross_sections": "Missed badly. 30 of 44 got a value. The 16 that release under three times their relaxation energy were off by a median factor of 10, and by up to 10⁵. The other 14 were off by a median factor of about 6,000, and by up to 10¹⁰ or more, nearly all too low, as were all 7 at attractive centres.", "barriers": "Missed. The cross-sections' own had a value for only 11, which missed by 0.02 eV on average, or as much as their size. Of the 16 classical barriers on the curves, 8 were under 0.1 eV, and the rest were 0.12 to 2.3 eV. So a high barrier or a small cross-section here doesn't show that the real capture is slow."}, "known_error": "A random sample, of 69 levels of 25 defects, was repeated in HSE06 in a cell about twice as large, at one k-point. In gaps over 2 eV the levels moved by 0.3% of the gap on average, the relaxation energies by 1.5% of their mean and the barriers by 5% of theirs. In narrower gaps those were 1.3%, 7% and 27%, the last mostly in a few cases. Cross-sections typically moved under twofold, but at worst by over 10⁵ (in Ge). By the later, fuller set of those repeats, about one in nine distances between the minima, and one in seven Huang–Rhys factors, moved by 10% or more. Searching 26 crossings in all coordinates changed their barriers by about 20% of their mean, and lowered 5 by over 0.1 eV. In a small cell, VASP's HSE06 repeated 172 sums of the two relaxation energies to 0.3% of their mean in the wider gaps, and to 0.5% in the narrower. In one more it ended in another electronic state, and was 55% higher. A barrier that rests on an extended curve is rough. Searching 61 defects again, with three times the random moves, found a lower state at 7 of their 183 stable charges (4%).", "definitions": "Q is the mass-weighted distance along the straight line from the higher charge's minimum (x = 0) to the lower's (x = 1). A charge's relaxation energy is its energy at the other's structure above its own minimum. Its phonon energy is from the cell's curvature along Q about that minimum, and its Huang–Rhys factor counts the phonons in its relaxation. A barrier on the curves is the least classical energy at which the two states meet, with the carrier at its band's edge. Tunnelling or a crossing off the line can make a real activation energy far lower, and a repulsive centre's field adds to it. Marcus's is (released − λ)²/4λ, for the mean relaxation energy λ, where the two are within twofold. A capture is inverted if it releases more than the final charge's relaxation energy. Light's energies are vertical ones, between the level and that band's edge. They're given where they lie in the gap and both charges keep the carrier on the defect, and don't show that it glows. A width is at half height, for a Gaussian. It takes one vibration along the line for all those in the cell, and so is narrower than they would give wherever soft and stiff ones both take part. A cross-section is for direct capture by many phonons alone, into one final structure, and is the coefficient over √(3kT/m), with the density-of-states mass. It leaves out capture through excited or hydrogen-like states, other vibrations, Auger capture and light, so a real one can be far larger. The carrier is taken to be in its band, though many oxides trap holes by themselves. A host's atom between the sites, with an empty site beside it, has sometimes just swung aside by about 1 Å, with its bonds whole. A small v is a vacancy.", "notes_with_values_in_HSE06_unless_they_name_another_method": ["Some of these results are doubtful; see the notes after them."], "band_gap_eV": {"HSE06": 5.59, "DD-r²SCAN": 6.65, "HISS": 6.62, "r²SCAN": 4.91}, "level_above_valence_band_eV": {"HSE06": 5.38, "DD-r²SCAN": 5.77, "HISS": 5.97, "r²SCAN": 4.64}, "distance_between_the_minima_u½Å": {"HSE06": 2.93, "DD-r²SCAN": 2.93, "HISS": 3.06, "r²SCAN": 2.87}, "longest_move_of_an_atom_Å": {"HSE06": 0.29, "DD-r²SCAN": 0.25, "HISS": 0.3, "r²SCAN": 0.24}, "part_of_each_relaxation_energy_from_ions_beyond_the_cell_eV": 0.2, "states": [{"charge": -1, "net_spin_μB": 0, "structure_in_HSE06": "A 4-fold site of N is empty.", "relaxation_energy_eV": {"HSE06": 1.0, "DD-r²SCAN": 1.08, "HISS": 1.09, "r²SCAN": 1.01}, "phonon_energy_meV": {"HSE06": 34, "DD-r²SCAN": 39, "HISS": 36, "r²SCAN": 37}, "Huang_Rhys_factor": {"HSE06": 25.0, "DD-r²SCAN": 25.0, "HISS": 27.0, "r²SCAN": 24.0}}, {"charge": -2, "net_spin_μB": 1, "structure_in_HSE06": "A 4-fold site of N is empty.", "relaxation_energy_eV": {"HSE06": 0.89, "DD-r²SCAN": 1.07, "HISS": 1.0, "r²SCAN": 0.98}, "phonon_energy_meV": {"HSE06": 34, "DD-r²SCAN": 37, "HISS": 35, "r²SCAN": 36}, "Huang_Rhys_factor": {"HSE06": 22.0, "DD-r²SCAN": 25.0, "HISS": 25.0, "r²SCAN": 23.0}}], "electron_capture": {"reaction": "v_N(-1) + e⁻ → v_N(-2)", "centre": "repulsive", "energy_released_eV": {"HSE06": 0.21, "DD-r²SCAN": 0.88, "HISS": 0.65, "r²SCAN": 0.27}, "barrier_rests_on_an_extended_curve_in": "DD-r²SCAN, HISS and r²SCAN", "barrier_on_the_curves_eV": {"DD-r²SCAN": 0.05, "HISS": 0.06}, "Marcus's_barrier_eV": {"HSE06": 0.14, "DD-r²SCAN": 0.01, "HISS": 0.04, "r²SCAN": 0.13}, "absorbed_light_that_frees_the_carrier_eV": {"HSE06": 1.21, "DD-r²SCAN": 1.96, "HISS": 1.74, "r²SCAN": 1.28}, "doubts_on_the_cross_section": "The coupling is that of one of several orbitals of nearly the same energy, so the carrier's own may differ. With the coupling at v_N(-1) instead, HSE06 gives 9.1e-20 cm², though that coupling may be another orbital's.", "direct_multiphonon_cross_section_at_300_K_cm²": {"HSE06": 1.6e-21, "DD-r²SCAN": 1.9e-19, "HISS": 2.2e-19, "r²SCAN": 2.8e-22}, "its_range_among_the_hybrids_in_decades": 2.1, "in_HSE06": {"coupling_eV_per_u½Å": 0.0042, "coupling_taken_at": "v_N(-2)", "Sommerfeld_factor_at_300_K": 0.0077, "coefficient_at_300_K_cm³_per_s": 3.5e-14, "cross_section_cm²": {"150 K": 9.9e-24, "450 K": 1.5e-20}, "its_activation_energy_near_300_K_eV": 0.16}}, "hole_capture": {"reaction": "v_N(-2) + h⁺ → v_N(-1)", "centre": "attractive", "energy_released_eV": {"HSE06": 5.38, "DD-r²SCAN": 5.77, "HISS": 5.97, "r²SCAN": 4.64}, "barrier_rests_on_an_extended_curve_in": "HSE06, DD-r²SCAN and HISS", "barrier_on_the_curves_eV": {"HSE06": "over 2.5", "DD-r²SCAN": "over 2.5", "HISS": "over 2.5", "r²SCAN": "over 2.5"}, "Marcus's_barrier_eV": {"HSE06": "over 2.5", "DD-r²SCAN": "over 2.5", "HISS": "over 2.5", "r²SCAN": "over 2.5"}, "emitted_light_eV": {"HSE06": 4.38, "DD-r²SCAN": 4.69, "HISS": 4.88, "r²SCAN": 3.62}, "its_width_at_0_K_eV": {"HSE06": 0.47, "DD-r²SCAN": 0.42, "HISS": 0.48, "r²SCAN": 0.41}, "doubts_on_the_cross_section": "In HSE06 the capture releases over three times its relaxation energy, where one vibration gives far too little, and other routes usually take over. The coupling along the line is very weak, as it is where symmetry forbids it, so other vibrations, or a band just past the edge, may carry the capture. The coupling is that of one of several orbitals of nearly the same energy, so the carrier's own may differ. An attractive centre often captures much faster through its hydrogen-like states.", "direct_multiphonon_cross_section_at_300_K_cm²": {"HSE06": "under 1e-24", "DD-r²SCAN": "under 1e-24", "HISS": "under 1e-24", "r²SCAN": "under 1e-24"}, "in_HSE06": {"coupling_eV_per_u½Å": 0.003, "coupling_taken_at": "v_N(-2)", "Sommerfeld_factor_at_300_K": 32.0}}, "agreement_between_methods": {"the_level_lies": {"in the gap's upper half": "HSE06, DD-r²SCAN, HISS and r²SCAN"}, "the_lower_barrier_on_the_curves_is": {"the electron's": "HSE06, DD-r²SCAN, HISS and r²SCAN"}, "the_electron's_capture_is": {"not inverted": "HSE06, DD-r²SCAN, HISS and r²SCAN"}, "the_hole's_capture_is": {"inverted": "HSE06, DD-r²SCAN, HISS and r²SCAN"}, "range_of_λ_among_the_hybrids_as_percent_of_its_mean": 13}, "atoms_in_HSE06": {"orbital_that_takes_the_carrier": "By Löwdin's projections at x = 0.5 and one k-point, which can make like atoms differ, it has 19% on Al2 (mostly p), 19% on Al3 (mostly p), 16% on Al1 (mostly p), 6% on Al4 (mostly p), 5% on N2 (mostly p) and 5% on N3 (mostly p), and 5% on the half of the atoms that is furthest from the defect.", "bonds_and_near_distances_that_change_most_Å_from_-1_to_-2": ["Al3–Al1 3.068 → 2.701", "Al2–Al1 3.043 → 2.695", "Al2–Al3 2.746 → 2.953", "N4–Al1 1.908 → 2.025", "N5–Al1 1.909 → 2.020", "Al5–N6 1.939 → 2.007", "Al6–N1 1.903 → 1.851", "Al8–N3 1.908 → 1.856", "Al7–N1 1.904 → 1.852"], "shortest_distances_between_a_vacancy's_neighbours_Å": ["Al–Al 2.74 → 2.74 (3.07 in the perfect crystal)", "Al–Al 2.75 → 2.95 (3.11 in the perfect crystal)", "Al–Al 3.04 → 2.69 (3.11 in the perfect crystal)", "Al–Al 3.07 → 2.70 (3.11 in the perfect crystal)", "Al–Al 3.11 → 3.07 (3.07 in the perfect crystal)", "Al–Al 3.14 → 3.08 (3.07 in the perfect crystal)"], "columns": "atom | place at x = 0, in Å from the defect's middle | move to x = 1, in Å | moments at x = 0 and 1, in μB", "nearest_atoms": ["Al1 | 1.50 -0.87 0.40 | -0.23 0.14 0.11 | 0.00 0.20", "Al2 | -1.53 -0.69 0.69 | 0.11 -0.19 -0.01 | 0.00 0.14", "Al3 | -0.17 1.69 0.70 | 0.22 -0.02 -0.01 | 0.00 0.14", "Al4 | 0.16 -0.10 -1.86 | -0.07 0.04 0.00 | 0.00 0.07", "N1 | 1.50 -0.87 2.39 | 0.06 -0.03 0.13 | 0.00 0.04", "N2 | -1.52 -2.58 0.04 | -0.07 -0.13 -0.03 | 0.00 0.06", "N3 | 1.47 2.62 0.05 | 0.09 0.12 -0.03 | 0.00 0.05", "Al5 | -0.04 0.03 3.03 | 0.02 -0.01 -0.08 | 0.00 0.02", "N4 | 3.14 -0.01 -0.02 | -0.06 0.00 0.02 | 0.00 0.02", "N5 | 1.58 -2.73 -0.02 | -0.04 0.06 0.01 | 0.00 0.03", "Al6 | 3.07 0.00 3.04 | 0.02 0.00 0.03 | 0.00 0.01", "Al7 | 1.54 -2.66 3.04 | 0.01 -0.01 0.03 | 0.00 0.01", "Al8 | 1.52 4.44 0.60 | 0.03 0.05 0.00 | 0.00 0.01", "N6 | 0.00 0.00 4.97 | -0.01 0.00 -0.01 | 0.00 0.00"]}, "curves_in_HSE06": {"columns": "x | Q in u½Å | the cell's energy in eV above its own minimum, of v_N(-1) | of v_N(-2). Brackets mark a point that the curve leaves out, as one charge's electrons are changing their state there or before it, and a dash one that wasn't obtained.", "points": ["-1.31 | -3.85 | 2.601 | –", "-0.98 | -2.86 | 1.405 | –", "-0.66 | -1.93 | 0.615 | (1.878)", "-0.37 | -1.10 | 0.188 | (1.246)", "0.00 | 0.00 | 0.000 | (0.693)", "0.25 | 0.73 | 0.067 | 0.450", "0.50 | 1.47 | 0.234 | 0.228", "0.75 | 2.20 | 0.469 | 0.064", "1.00 | 2.93 | 0.796 | 0.000", "1.38 | 4.04 | 1.565 | 0.194", "1.65 | 4.83 | (2.367) | 0.632", "1.93 | 5.66 | (3.493) | 1.419", "2.22 | 6.51 | – | 2.611"]}, "host_crystal": {"primitive_cell_Å": ["3.1071 0.0000 0.0000", "-1.5536 2.6908 0.0000", "0.0000 0.0000 4.9789"], "supercell_matrix": [[-4, 0, 0], [1, -2, 2], [2, 5, 0]], "nearest_image_Å": 12.4, "means_over_directions_in_r²SCAN": {"optical_permittivity": 4.24, "static_permittivity": 8.23, "mean_longitudinal_optical_phonon_meV": 113}, "masses_of_one_band_and_valley_in_HSE06": {"electron": {"density_of_states": 0.3, "harmonic_mean": 0.3}, "hole": {"density_of_states": 1.6, "harmonic_mean": 0.64}}}, "notes_on_the_results": {"notes_with_values_in_HSE06_unless_they_name_another_method": ["In the search for starts v_N(-1) had another spin within 0.1 eV, so its spin is undecided.", "At the other charge's structure v_N(-1) has a lower electronic state than the one whose values are given: by 0.21 eV in HSE06 (net spin 2 μB), 0.52 eV in DD-r²SCAN (net spin 2 μB), 0.32 eV in HISS (net spin 2 μB) and 0.47 eV in r²SCAN (net spin 2 μB).", "In HSE06, DD-r²SCAN, HISS and r²SCAN the carrier changes its orbital on the defect between the minima. The curves keep to one orbital, so barriers beyond that change are less sure.", "In DD-r²SCAN and r²SCAN a second electron changes its orbital between the two states, so a real capture probably passes through an excited state."]}, "run_times": ["HSE06 relaxation and search for lower electronic states in our DFT code, 3 runs (159 atoms): 16 to 25 s each on one H200.", "HSE06 in our DFT code: both charges' relaxations, the points of both curves, and the searches for lower electronic states (159 atoms): 144 s on one H200.", "HSE06 relaxation of the perfect supercell, and band edges in the primitive cell, in our DFT code (160 atoms): 16 s on one H200.", "HSE06 electron–phonon couplings with the band edges in our DFT code (159 atoms): 91 s on one H200.", "DD-r²SCAN in our DFT code: both charges' relaxations, the points of both curves, and the searches for lower electronic states (159 atoms): 265 s on one H200.", "DD-r²SCAN relaxation of the perfect supercell, and band edges in the primitive cell, in our DFT code (160 atoms): 17 s on one H200.", "HISS in our DFT code: both charges' relaxations, the points of both curves, and the searches for lower electronic states (159 atoms): 238 s on one H200.", "HISS relaxation of the perfect supercell, and band edges in the primitive cell, in our DFT code (160 atoms): 34 s on one H200.", "r²SCAN in our DFT code: both charges' relaxations, the points of both curves, and the searches for lower electronic states (159 atoms): 597 s on 32 vCPUs (AMD EPYC).", "r²SCAN relaxation of the perfect supercell, and band edges in the primitive cell, in our DFT code (160 atoms): 12 s on one H200."]}